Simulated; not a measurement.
{"formula": "RbGaH2", "space_group": "Pnma", "property": "band gap under pressure", "method": {"name": "r²SCAN, from cells of slightly less and more volume with the shape and atoms relaxed, at 0 K", "program": "dft", "known_error": "In our tests of r²SCAN on nine mostly stiff crystals without moments, the gap's dE/d ln V was on average 1.0 eV from the measured one and its dE/dP 7 meV per GPa, though a soft crystal's error per GPa can be many times that."}, "notes": ["The remaining notes are on the crystal's structure and ground state.", "The gap in r²SCAN is typically 20 to 30% too narrow, by our tests."], "structure": {"cell": {"a": 7.464, "b": 4.488, "c": 9.462}, "sites": [["Rb", "4c", 0.1235, 0.25, 0.1746], ["Ga", "4c", 0.0629, 0.25, 0.5342], ["H", "4c", 0.1003, 0.25, 0.7057], ["H", "4c", 0.2757, 0.25, 0.4821]], "relaxed_in": "r²SCAN", "starting_structure": "a measured one, of the deuterated compound, from the Crystallography Open Database"}, "values": {"gap_slope_with_pressure_meV_per_GPa": 178, "gap_slope_with_log_volume_eV": -2.95, "least_direct_gap_slope_with_log_volume_eV": -3.29, "hydrostatic_bulk_modulus_GPa": 16.5}, "ground_state": {"method": "r²SCAN", "program": "dft", "energy_above_hull_meV_per_atom": 0, "band_gap_eV": 1.76, "magnetic_order": "none"}, "notes_on_the_results": {"notes": ["With 2% less and more volume (steps of 0.02 in ln V), and the shape and atoms relaxed, the pressure changes by +0.34 and −0.32 GPa, which is a bulk modulus of 16.5 GPa. Each 1% of volume changes a by 0.33%, b by 0.12% and c by 0.55%.", "The r²SCAN gap changes by +59 meV when squeezed and by −58 meV when stretched, so dE/d ln V is −2.95 eV and dE/dP is 178.3 meV per GPa.", "The least direct gap changes by +66 meV when squeezed and by −65 meV when stretched, so its dE/d ln V is −3.29 eV and its dE/dP is 198.9 meV per GPa."]}, "run_times": {"this_property": ["r²SCAN relaxation in a fixed cell, 8 runs (16 atoms, 120 k-points): from 8 s (1 step) to 13 s (5 steps) on 16 vCPUs (AMD EPYC), summing to 81 s.", "r²SCAN single point with band energies, 3 runs (16 atoms, 45 k-points, bands at 40 k-points): 5 to 6 s each on 16 vCPUs (AMD EPYC), summing to 17 s.", "Together these used 26 vCPU-minutes."]}}